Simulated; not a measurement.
{"series": "Capture at the levels of In_Al in α-Al₂O₃", "what_changes": "the charge", "about": "These values are gathered from the members' own records, and the series may have further members that aren't given here. A pair of members is compared in the methods that have both. The methods disagree on it if two put it in opposite orders, each by more than any stated margin, and it's otherwise too close to tell if one is within that margin. Signs are counted likewise. A percentage is null where the mean size is within the margin. Agreement between methods doesn't show that they're right.", "quantities": [{"quantity": "the level above the valence band, in eV", "methods_and_checks": ["DFT, in supercells of 120 to 224 sites, with the screened hybrid HSE06, r²SCAN with 1/ε∞ of exact exchange (DD-r²SCAN), the middle-range hybrid HISS and plain r²SCAN. Each has its own band edges and its own curves, along the line between the two charges' minima. A small v is a vacancy. HSE06's levels passed their lab check, missing 55 measured ones, mostly in Si, Ge and GaN, by 0.13 eV on average (10% of the gap), while HISS's and r²SCAN's failed it. HSE06's differences within a host missed by 0.14 eV, nearly their own mean size, its only three in oxides were about 0.4 eV too shallow, and no gate oxide or silicon nitride was checked."], "members": [{"member": "(+1/0)", "note": "It's outside the gap in r²SCAN.", "HSE06": 0.26, "DD-r²SCAN": 1.19, "HISS": 0.66, "r²SCAN": -0.1}, {"member": "(0/-1)", "note": "-1 is never the stable charge.", "HSE06": 7.46, "DD-r²SCAN": 8.71, "HISS": 8.36, "r²SCAN": 6.64}, {"member": "(-1/-2)", "note": "-1 is never the stable charge.", "HSE06": 7.37, "DD-r²SCAN": 8.67, "HISS": 8.21, "r²SCAN": 6.63}], "agreement": {"margin": 0.03, "all methods": {"on_each_pair's_order": {"disagree": 0}}, "DD-r²SCAN against HSE06": {"on_each_member's_sign": {"agree": 3, "disagree": 0}, "on_each_pair's_order": {"agree": 3, "disagree": 0}, "mean_difference": 1.16, "mean_absolute_difference_as_percent_of_the_mean_size": 23.1, "mean_absolute_difference_in_changes_between_members_as_percent_of_their_mean_size": 5.1}, "HISS against HSE06": {"on_each_member's_sign": {"agree": 3, "disagree": 0}, "on_each_pair's_order": {"agree": 3, "disagree": 0}, "mean_difference": 0.713, "mean_absolute_difference_as_percent_of_the_mean_size": 14.2, "mean_absolute_difference_in_changes_between_members_as_percent_of_their_mean_size": 6.9}, "r²SCAN against HSE06": {"on_each_pair's_order": {"disagree": 0}, "mean_difference": -0.64, "mean_absolute_difference_as_percent_of_the_mean_size": 12.7, "mean_absolute_difference_in_changes_between_members_as_percent_of_their_mean_size": 6.4}}}, {"quantity": "the mean of the two charges' relaxation energies, in eV", "methods_and_checks": ["DFT, in supercells of 120 to 224 sites, with the screened hybrid HSE06, r²SCAN with 1/ε∞ of exact exchange (DD-r²SCAN), the middle-range hybrid HISS and plain r²SCAN. Each has its own band edges and its own curves, along the line between the two charges' minima. A small v is a vacancy. These missed their lab check: 20 in HSE06, mostly in GaN, were too large by 0.17 eV on average (53% of their mean), as an offset and not a factor, though changes within a host were good to 28%."], "members": [{"member": "(+1/0)", "note": "HSE06's, DD-r²SCAN's, HISS's and r²SCAN's rest on an extended curve.", "HSE06": 1.19, "DD-r²SCAN": 1.46, "HISS": 1.43, "r²SCAN": 0.45}, {"member": "(0/-1)", "note": "-1 is never the stable charge. HSE06's, DD-r²SCAN's, HISS's and r²SCAN's rest on an extended curve.", "HSE06": 1.55, "DD-r²SCAN": 1.68, "HISS": 1.71, "r²SCAN": 1.47}, {"member": "(-1/-2)", "note": "-1 is never the stable charge.", "HSE06": 1.37, "DD-r²SCAN": 1.5, "HISS": 1.54, "r²SCAN": 1.28}], "agreement": {"margin": 0.03, "all methods": {"on_each_member's_sign": {"agree": 3, "disagree": 0}, "on_each_pair's_order": {"agree": 3, "disagree": 0}}, "DD-r²SCAN against HSE06": {"on_each_member's_sign": {"agree": 3, "disagree": 0}, "on_each_pair's_order": {"agree": 3, "disagree": 0}, "mean_difference": 0.177, "mean_absolute_difference_as_percent_of_the_mean_size": 12.9, "mean_absolute_difference_in_changes_between_members_as_percent_of_their_mean_size": 38.9}, "HISS against HSE06": {"on_each_member's_sign": {"agree": 3, "disagree": 0}, "on_each_pair's_order": {"agree": 3, "disagree": 0}, "mean_difference": 0.19, "mean_absolute_difference_as_percent_of_the_mean_size": 13.9, "mean_absolute_difference_in_changes_between_members_as_percent_of_their_mean_size": 22.2}, "r²SCAN against HSE06": {"on_each_member's_sign": {"agree": 3, "disagree": 0}, "on_each_pair's_order": {"agree": 3, "disagree": 0}, "mean_difference": -0.303, "mean_absolute_difference_as_percent_of_the_mean_size": 22.1, "mean_absolute_difference_in_changes_between_members_as_percent_of_their_mean_size": 183.3}}}, {"quantity": "the classical barrier to capturing an electron, in eV, where the level is in the gap and the curves give one under 2.5", "methods_and_checks": ["DFT, in supercells of 120 to 224 sites, with the screened hybrid HSE06, r²SCAN with 1/ε∞ of exact exchange (DD-r²SCAN), the middle-range hybrid HISS and plain r²SCAN. Each has its own band edges and its own curves, along the line between the two charges' minima. A small v is a vacancy. These missed their lab check: half of 16 in HSE06 were 0.12 to 2.3 eV where the measured activation energy is under 0.09, so a high one doesn't show that the real capture is slow."], "members": [{"member": "(+1/0)", "note": "HSE06's is over 2.5."}, {"member": "(0/-1)", "note": "-1 is never the stable charge. HSE06's, DD-r²SCAN's, HISS's and r²SCAN's rest on an extended curve.", "DD-r²SCAN": 0.01, "HISS": 0.05}, {"member": "(-1/-2)", "note": "-1 is never the stable charge.", "HSE06": 0.07, "DD-r²SCAN": 0.0, "HISS": 0.01}]}]}